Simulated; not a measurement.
{"formula": "HfAl2", "space_group": "P6_3/mmc", "property": "relaxed structure and ground state", "method": {"name": "r²SCAN-L", "program": "VASP 6.6.1", "in_general": "The crystal is relaxed with density functional theory in VASP, a plane-wave PAW code, using r²SCAN-L, a meta-GGA functional that takes the density's Laplacian in place of the orbitals' kinetic energy, with spin. DFT starts from a learned potential's guess (PET-MAD or PET-OMat) where that lies near the starting structure, and from the starting structure too where the guess goes far. A few collinear magnetic orders are tried wherever a moment survives, and the relaxation keeps the starting symmetry unless such an order lowers it. All this is at 0 K, for perfectly ordered crystals, without zero-point energy, spin–orbit coupling, a Hubbard U or long-range dispersion forces. VASP gives the energies, forces and stresses, and our own optimiser moves the atoms and the cell, with the stress corrected for the finite cutoff. With moments it converges badly in VASP at these settings. In our tests on 16 small magnets a tenth of its runs failed, and only four crystals had a result after four or more hours on 16 CPUs. Four elements that it doesn't take here converged in it to energies that seem too low by over 0.1 eV per atom, and a compound could do the same.", "caveats": ["In our tests this functional took one or more elements, which it isn't run on, to energies that seem too low by over 0.1 eV per atom. A compound could do the same."]}, "structure": {"cell": {"a": 5.216, "c": 8.629}, "sites": [["Hf", "4f", "1/3", "2/3", 0.0642], ["Al", "2a", 0, 0, 0], ["Al", "6h", 0.8294, 0.6588, 0.25]], "relaxed_in": "r²SCAN-L", "starting_structure": "a calculated one from the Materials Project", "before_relaxation": {"space_group": "P6_3/mmc", "cell": {"a": 5.221, "c": 8.656}, "sites": [["Hf", "4f", "1/3", "2/3", 0.0648], ["Al", "2a", 0, 0, 0], ["Al", "6h", 0.8293, 0.6586, 0.25]]}}, "values": {"volume_Å3_per_atom": 16.94, "density_g_per_cm3": 7.59, "formation_energy_eV_per_atom": -0.491, "band_gap_eV": 0.0, "magnetic_order": "none"}, "notes_on_the_results": {"notes": ["Relaxed HfAl₂: space group P6_3/mmc, 12 atoms in the primitive cell, 16.94 Å³ per atom, 7.59 g/cm³", "Neighbours: Hf has 12 Al (9 at 3.06 and 3 at 3.08 Å) and 4 Hf at 3.21 Å. Al1 has 6 Al at 2.65 Å and 6 Hf at 3.06 Å [icosahedron]. Al2 has 6 Al (2 at 2.55, 2 at 2.65 and 2 at 2.67 Å) and 6 Hf (4 at 3.06 and 2 at 3.08 Å) [icosahedron].", "Formation energy: −0.491 eV per atom, from hcp Hf (space group P6_3/mmc) and fcc Al (space group Fm-3m).", "Magnetism: no moments. No lower state came from starting with parallel spins.", "Band gap (r²SCAN-L): none, so it is a metal. The density of states at the Fermi level, averaged over about 0.1 eV, is 0.30 per eV per atom."]}, "run_times": {"this_calculation": ["VASP, r²SCAN-L single point, 4 runs (12 atoms): from 2.0 min (144 k-points, light settings) to 6.7 min (144 k-points, spin-polarised, light settings) on 4 vCPUs, summing to 16 min.", "The learned potential PET-OMat, finite-difference Hessian to precondition DFT's relaxation, 2 runs (12 atoms): 9 s each on 4 vCPUs.", "VASP, r²SCAN-L relaxation, 2 runs (12 atoms): 3.2 min (144 k-points, 4 steps) and 3.2 min (320 k-points, 3 steps) on 16 vCPUs (AMD EPYC).", "VASP, r²SCAN-L single point with band energies (12 atoms, 320 k-points, bands at 276 k-points): 5.4 min on 16 vCPUs (AMD EPYC).", "Together these used 4.3 vCPU-hours."]}}